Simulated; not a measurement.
{"formula": "ZnInAlTe2Se2", "space_group": "P1", "property": "dielectric response", "method": {"name": "r²SCAN perturbation theory for the field, and r²SCAN+rVV10 finite displacements for the vibrations, at 0 K", "program": "dft", "known_error": "In our tests against measurements, in r²SCAN, electronic permittivities of main-group and closed-shell compounds were typically 4% too high (65 crystals), and static ones under 20 were 4% off (85, mostly measured at room temperature)."}, "notes": ["The indices and the reflectance, at normal incidence, hold well below the gap and above the vibrations, and the polarisability is by Clausius and Mossotti's relation. A single permittivity is a mean over directions, and the single index and the reflectance follow from the mean electronic permittivity. The principal indices are listed lowest first, and the birefringence is their spread.", "Tensors have x along a and y in the plane of a and b, and a Born tensor is that of the atom at its site's listed position, with a row for each direction of the field. An element's sites are numbered in the structure's order.", "The listed frequencies are harmonic, at Γ and transverse, with each degenerate set given once. Stability away from Γ wasn't calculated.", "The static permittivity is for a cell that keeps its shape, so it leaves out any part from a piezoelectric strain.", "The values leave out spin–orbit coupling.", "The remaining notes are on the crystal's structure and ground state.", "The gap in r²SCAN+rVV10 is typically 20 to 30% too narrow, by our tests.", "With spin–orbit coupling a gap in r²SCAN+rVV10 is usually too narrow, so it needn't be nearer the real one than the gap without."], "values": {"static_permittivity": 10.2, "electronic_permittivity": 7.31, "ionic_permittivity": 2.9, "refractive_index": 2.7, "principal_refractive_indices": [2.676, 2.69, 2.746], "birefringence": 0.07, "reflectance_below_the_gap": 0.212, "electronic_polarisability_Å3_per_formula_unit": 32.3, "static_permittivity_tensor": [[9.82, -0.01, 0.07], [-0.01, 10.1, 0.1], [0.07, 0.1, 10.7]], "electronic_permittivity_tensor": [[7.18, -0.02, 0.05], [-0.02, 7.4, -0.15], [0.05, -0.15, 7.37]], "born_charges_e": [{"site": "Zn", "mean": 2.06, "tensor": [[2.15, 0.42, 0], [-0.43, 2.21, 0.01], [-0.06, 0.01, 1.82]]}, {"site": "In", "mean": 2.79, "tensor": [[2.57, 0.02, -0.01], [-0.04, 2.54, -0.04], [0, 0.09, 3.27]]}, {"site": "Al", "mean": 2.44, "tensor": [[2.47, -0.74, 0.01], [0.76, 2.54, 0.02], [0.07, 0.07, 2.32]]}, {"site": "Te1", "mean": -1.58, "tensor": [[-1.42, -0.45, 0.19], [-0.56, -1.69, -0.51], [0.12, -0.32, -1.63]]}, {"site": "Te2", "mean": -1.53, "tensor": [[-1.59, 0.59, -0.37], [0.42, -1.45, -0.39], [-0.25, -0.29, -1.56]]}, {"site": "Se1", "mean": -2.1, "tensor": [[-2.17, 0.47, 0.68], [0.38, -2.01, 0.33], [0.32, 0.12, -2.12]]}, {"site": "Se2", "mean": -2.09, "tensor": [[-2.01, -0.3, -0.5], [-0.54, -2.15, 0.59], [-0.2, 0.32, -2.1]]}], "infrared_active_frequencies_cm-1": [63, 64, 85, 86, 90, 100, 120, 152, 166, 169, 173, 180, 196, 197, 203, 308, 321, 352], "permittivity_that_each_adds": [0.02, 0.01, 0.06, 0.09, 0.05, 0.42, 0.0, 0.04, 0.05, 0.34, 0.28, 0.3, 0.24, 0.02, 0.27, 0.25, 0.26, 0.19], "other_optical_frequencies_cm-1": [], "highest_polar_longitudinal_frequency_cm-1": 367}, "structure": {"cell": {"a": 5.735, "b": 5.843, "c": 7.154, "alpha": 112.98, "beta": 113.24, "gamma": 90.08}, "sites": [["Zn", "1a", 0, 0, 0], ["In", "1a", 0.2698, 0.7639, 0.4976], ["Al", "1a", 0.4985, 0.5338, 0.9952], ["Te", "1a", 0.0924, 0.167, 0.7368], ["Te", "1a", 0.8464, 0.37, 0.2586], ["Se", "1a", 0.3969, 0.8993, 0.2369], ["Se", "1a", 0.6493, 0.6235, 0.7569]], "relaxed_in": "r²SCAN+rVV10", "starting_structure": "a calculated one from the Open Quantum Materials Database"}, "ground_state": {"method": "r²SCAN+rVV10", "program": "dft", "energy_above_hull_meV_per_atom": 53, "magnetic_order": "none"}, "notes_on_the_results": {"notes": ["Of the 2.90 that the ions add to the mean permittivity, 0.42 comes from the vibration at 100 cm⁻¹ (kinetic energy 60% Se and 21% In), 0.34 from that at 169 cm⁻¹ (63% Zn and 31% Te) and 0.30 from that at 180 cm⁻¹ (46% Se and 46% Zn). The polar vibrations' mean frequency, weighted by what each adds and taken over inverse squares, is 157 cm⁻¹. That leaves out those under 86 cm⁻¹, which together add only 0.09.", "The lowest optical vibration's kinetic energy is 42% Te, 21% In, 21% Zn and 15% Se, and the highest one's 83% Al and 15% Se."]}, "run_times": {"this_property": ["r²SCAN+rVV10 finite-difference Γ-point phonons with their ground state (7 atoms, 96 k-points): 2.6 min on 16 vCPUs (Intel Xeon).", "r²SCAN DFPT permittivity and Born charges with their ground state (7 atoms, 96 k-points, 294-point k-mesh for the density and further k-points of its own for the field's response): 2.1 min on 16 vCPUs (Intel Xeon).", "Together these used 76 vCPU-minutes."]}}